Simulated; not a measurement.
{"material": "P6₃/mmc Lu(0001) on Ibam Ti₆Ge₅(011)", "family": "joints between two conductors", "design": {"substrate": "Ti6Ge5", "film": "Lu", "fit": 1}, "method": "One abrupt interface between two stoichiometric slabs in vacuum, at 0 K, with the film strained to the substrate. Each crystal was relaxed beforehand in r²SCAN+rVV10 in VASP. The learned potential PET-MAD ranked its faces and endings, and with D3 chose the arrangement, and but for a ferromagnet set the film's thinning and inner displacements and each slab's far face, which DFT holds as they are. r²SCAN+rVV10 in our DFT code (PAW, 480 eV, dipole correction) relaxed up to 6 Å on each side of the interface, and the same atoms of each slab alone, for up to three pairs of endings. The values are those of the pair with the highest work of separation less what its two cuts cost in the potential.", "check_against_measurements": {"summary": "The works were compared with published values for 30 pairs. The 6 pairs of solid elements, whose values rest on estimated surface energies, were 0.27 J/m² off (root mean square), but the 24 of a metal on a carbide, nitride or boride, mostly measured as liquid drops and then raised by 28% (the median by which the solid metals' calculated surface energies exceed their liquids' measured surface tensions), were 1.3 J/m² too high on average, and their differences hardly beat predicting none (1.15 against 1.26 J/m²). The work functions of 41 faces, nearly all of elements, were 0.31 eV off, and 0.11 eV too low on average. Works between other compounds, and the distance, are unchecked. About a fifth of the library was added after this comparison: most of its magnets, ordered alloys and semimetals, every crystal of over 24 atoms, and those with Pr, Nd or a noble gas.", "properties": {"work of separation": {"bar": "missed, with an error in a change of 1.18 J/m², against a bar of 0.45 and 1.44 for predicting no change", "least_change_taken_as_resolved": "1.45 J/m²"}, "contact potential": {"bar": "missed, with an error in a change of 0.41 eV, against a bar of 0.30 and 0.82 for predicting no change", "least_change_taken_as_resolved": "0.45 eV"}}}, "known_limit": "Where our DFT code holds a lanthanide's 4f shell in the core, it uses pslibrary's PAW files with an added f projector. That projector was set by agreement with VASP, so a repeat in VASP isn't wholly independent. Where a line on other endings gives only their values, their warnings weren't printed. Such an ending may have a field, charge in its bands, next to no gap or rearranged atoms, as about half of those in a test of junctions did.", "warnings": ["The 4f electrons of Lu are held in the core, as for a trivalent atom.", "Nothing tests whether the two crystals would react, or whether this interface could be grown. Other faces, endings or oxygen contents can give very different values."], "caution": "Some of these results are doubtful; see the notes after them.", "substrate": {"formula": "Ti6Ge5", "space_group": "Ibam", "lattice_lengths_A": [7.916, 16.842, 5.202], "face": "(011)", "cells_in_the_ending": 1, "outer_planes_before_relaxing": "Ge₂, Ti at 0.5 Å, Ti₂Ge at 0.9 Å, Ti₂Ge at 1.6 Å", "bare_work_function_eV": 4.24}, "film": {"formula": "Lu", "space_group": "P6_3/mmc", "lattice_lengths_A": [3.5, 3.5, 5.46], "face": "(0001)", "cells_in_the_ending": 1, "outer_planes_before_relaxing": "Lu, Lu at 2.7 Å", "bare_work_function_eV": 3.54}, "fit": "13 cells of Lu(0001) on 2 of Ti₆Ge₅(011), with [4-510] along [1-11], in 139.5 Å² and 175 atoms; the film is strained by +4.5% and −3.1% in the plane and −0.3% along its normal", "values": {"work_of_separation_J_per_m2": 2.91, "shortest_distance_across_A": 2.67, "contact_potential_eV": -0.7}, "standard_errors": {}, "definitions": {"work_of_separation_J_per_m2": "The energy to part the interface into two relaxed slabs, with the film still strained.", "shortest_distance_across_A": "The shortest distance between an atom of the substrate and one of the film.", "contact_potential_eV": "The film's work function less the substrate's, on the bare faces that join."}, "search": ["the learned potential PET-MAD, with D3's dispersion, relaxed 48 placings of 3 pairs of endings, and has a work of separation of 2.92 J/m² for this one", "Ti₆Ge₅ ends, before relaxing and in one cell of its face, in Ge₂, Ti at 0.5 Å, Ti₂Ge at 0.9 Å, Ti₂Ge at 1.6 Å", "Lu ends, before relaxing and in one cell of its face, in Lu, Lu at 2.7 Å"], "other_endings": ["in the same DFT with Ti₆Ge₅ ending in Ge, Ti at 0.3 Å, Ti₂Ge at 0.7 Å, Ti₂Ge at 1.4 Å, which ranks 0.20 J/m² behind: contact potential −0.75 eV and work of separation 2.71 J/m²", "in the same DFT with Ti₆Ge₅ ending in Ti, Ti₂Ge at 0.4 Å, Ti₂Ge at 1.0 Å, Ti at 1.4 Å, which ranks 0.27 J/m² behind: contact potential −0.37 eV and work of separation 2.80 J/m²"], "bonding": "shortest distance across 2.67 Å (Lu–Ge, the film's atom first); contacts within 1.17 times their covalent radii and 0.7 Å of both atoms' shortest: Lu–Ge 19.4 per nm² at 2.67–3.34 Å, Lu–Ti 20.8 per nm² at 2.87–3.56 Å", "structure": {"cell_A": [[-3.958, 8.813, 0.0], [-11.874, -8.813, 0.0], [0.0, 0.0, 38.4]], "symbols": "Ge Ti Ge Ti Ti Ti Ti Ge Ti Ge Ge Ge Ti Ge Ti Ti Ti Ti Ge Ti Ge Ge Ge Ti Ge Ti Ti Ti Ti Ge Ti Ge Ge Ge Ti Ge Ti Ti Ti Ti Ge Ti Ge Ge Ge Ti Ge Ti Ti Ti Ti Ge Ti Ge Ge Ge Ti Ge Ti Ti Ti Ti Ge Ti Ge Ge Ge Ti Ge Ti Ti Ti Ti Ge Ti Ge Ge Ge Ti Ge Ti Ti Ti Ti Ge Ti Ge Ge Ge Ti Ge Ti Ti Ti Ti Ge Ti Ge Ge Ge Ti Ge Ti Ti Ti Ti Ge Ti Ge Ge Lu Lu Lu Lu Lu Lu Lu Lu Lu Lu Lu Lu Lu Lu Lu Lu Lu Lu Lu Lu Lu Lu Lu Lu Lu Lu Lu Lu Lu Lu Lu Lu Lu Lu Lu Lu Lu Lu Lu Lu Lu Lu Lu Lu Lu Lu Lu Lu Lu Lu Lu Lu Lu Lu Lu Lu Lu Lu Lu Lu Lu Lu Lu Lu Lu", "substrate_atoms": 110, "positions_from_the_learned_potential_A": [[-6.5, 0.66, 6.97], [-0.84, 1.63, 7.67], [-3.15, 2.54, 7.4], [-5.74, 2.83, 7.9], [-3.87, 7.47, 7.7], [-4.09, 0.34, 8.08], [-2.24, 4.67, 8.46], [-4.8, 5.15, 8.11], [-10.96, -2.69, 8.96], [-13.46, -1.69, 9.0], [-11.87, -5.23, 9.11], [-9.59, -0.31, 9.28], [-7.09, 0.74, 9.83], [-4.75, 1.87, 10.12], [-2.07, 2.08, 10.19], [-3.99, 6.58, 10.17], [-11.87, -0.45, 10.72], [-5.81, 4.08, 10.72], [-3.15, 4.2, 10.87], [-12.73, -3.44, 11.2], [-10.27, -2.37, 11.56], [-11.86, -6.1, 11.67], [-14.24, -1.09, 11.9], [-0.89, 0.02, 12.24], [-3.19, 1.21, 12.61], [-5.87, 1.29, 12.63], [-3.96, 5.77, 12.65], [-11.87, -1.16, 13.23], [-2.04, 3.31, 13.26], [-4.73, 3.39, 13.28], [-10.97, -4.23, 13.67], [-13.44, -3.13, 13.95], [-11.84, -6.87, 14.17], [-9.51, -1.86, 14.37], [-14.96, -0.77, 14.66], [-4.71, 0.48, 15.03], [-2.04, 0.58, 14.98], [-3.9, 5.05, 15.08], [-11.88, -2.02, 15.71], [-5.9, 2.55, 15.8], [-3.23, 2.71, 15.64], [-12.79, -5.02, 16.11], [-10.28, -3.95, 16.66], [-11.95, -7.8, 16.61], [-14.32, -2.5, 16.83], [-8.69, -1.66, 17.01], [-11.04, -0.69, 17.74], [-13.72, -0.15, 17.61], [-4.14, 4.4, 17.61], [-12.09, -2.9, 18.26], [-2.44, 1.3, 17.73], [-4.78, 2.07, 18.34], [-11.31, -5.9, 18.4], [-1.84, 3.89, 18.79], [-0.26, 0.22, 19.09], [-14.42, 0.66, 6.97], [-8.76, 1.63, 7.67], [-11.07, 2.54, 7.4], [-9.7, -5.99, 7.9], [-7.83, -1.35, 7.7], [-12.01, 0.34, 8.08], [-6.2, -4.14, 8.46], [-8.75, -3.66, 8.11], [-7.0, 6.13, 8.96], [-5.54, -1.69, 9.0], [-7.91, 3.58, 9.11], [-1.68, -0.31, 9.28], [-11.05, -8.07, 9.83], [-12.66, 1.87, 10.12], [-9.98, 2.08, 10.19], [-7.94, -2.23, 10.17], [-3.96, -0.45, 10.72], [-9.76, -4.74, 10.72], [-7.11, -4.61, 10.87], [-4.82, -3.44, 11.2], [-6.32, 6.44, 11.56], [-7.9, 2.71, 11.67], [-6.33, -1.09, 11.9], [-8.8, 0.02, 12.24], [-11.11, 1.21, 12.61], [-13.79, 1.29, 12.63], [-7.92, -3.05, 12.65], [-3.96, -1.16, 13.23], [-9.96, 3.31, 13.26], [-8.68, -5.42, 13.28], [-7.02, 4.58, 13.6], [-5.52, -3.12, 14.09], [-7.93, 1.9, 14.18], [-5.56, 6.98, 14.39], [-7.02, -0.77, 14.68], [-12.68, 0.38, 15.1], [-10.03, 0.5, 15.14], [-7.96, -3.83, 15.19], [-3.87, -1.77, 15.95], [-9.82, -6.32, 15.82], [-11.1, 2.66, 15.82], [-8.75, 3.79, 16.13], [-6.28, 5.01, 16.15], [-7.96, 1.01, 16.61], [-6.23, -2.64, 16.76], [-5.0, 7.27, 17.13], [-3.64, -0.98, 18.51], [-5.77, -0.12, 17.38], [-7.87, -4.5, 17.78], [-7.07, 5.26, 18.49], [-10.09, 1.57, 18.11], [-12.76, 2.02, 18.59], [-7.18, 2.44, 18.64], [-9.33, 3.88, 18.83], [-7.75, -0.19, 19.07], [-12.8, -3.72, 31.43], [-11.33, -2.27, 28.81], [-12.8, -3.74, 26.11], [-11.19, -2.11, 23.38], [-12.11, -4.13, 21.02], [-11.89, -0.33, 31.43], [-10.41, 1.11, 28.81], [-11.89, -0.35, 26.11], [-10.6, 1.26, 23.51], [-11.9, -0.33, 20.5], [-5.19, 1.02, 31.43], [-3.71, 2.47, 28.81], [-5.19, 1.01, 26.11], [-3.73, 2.37, 23.44], [-5.35, 0.62, 20.68], [-4.28, 4.41, 31.43], [-2.8, 5.86, 28.81], [-4.27, 4.4, 26.11], [-2.74, 5.78, 23.24], [-4.67, 3.95, 20.6], [-15.24, -1.01, 31.43], [-13.76, 0.44, 28.81], [-15.23, -1.03, 26.11], [-13.66, 0.28, 23.57], [-14.7, -2.16, 19.89], [-10.37, -6.44, 31.43], [-8.89, -4.99, 28.81], [-10.36, -6.45, 26.11], [-9.15, -4.89, 23.37], [-10.55, -7.22, 20.97], [-8.54, 0.34, 31.43], [-7.06, 1.79, 28.81], [-8.54, 0.33, 26.11], [-6.99, 1.9, 23.46], [-8.9, 1.18, 21.04], [-7.63, 3.73, 31.43], [-6.15, 5.18, 28.81], [-7.62, 3.72, 26.11], [-6.01, 5.25, 23.55], [-7.8, 4.25, 21.17], [-2.75, -1.69, 31.43], [-1.28, -0.24, 28.81], [-2.75, -1.71, 26.11], [-1.11, -0.21, 23.4], [-6.04, 7.17, 20.67], [-1.84, 1.7, 31.43], [-12.24, -5.66, 28.81], [-1.84, 1.68, 26.11], [-12.3, -5.79, 23.6], [-2.01, 1.79, 20.75], [-10.98, 3.06, 31.43], [-9.5, 4.5, 28.81], [-10.97, 3.04, 26.11], [-9.69, 4.49, 23.51], [-7.47, -5.46, 20.72], [-6.1, -2.37, 31.43], [-4.63, -0.92, 28.81], [-6.1, -2.38, 26.11], [-4.46, -1.11, 23.3], [-6.07, -2.39, 19.8], [-9.45, -3.05, 31.43], [-7.98, -1.6, 28.81], [-9.45, -3.06, 26.11], [-7.83, -1.51, 23.02], [-9.43, -2.55, 20.01]], "relaxed_positions_A": [[-6.5, 0.66, 6.97], [-0.84, 1.63, 7.67], [-3.15, 2.54, 7.4], [-5.74, 2.83, 7.9], [-3.87, 7.47, 7.7], [-4.09, 0.34, 8.08], [-2.24, 4.67, 8.46], [-4.8, 5.15, 8.11], [-10.96, -2.69, 8.96], [-13.46, -1.69, 9.0], [-11.87, -5.23, 9.11], [-9.59, -0.31, 9.28], [-7.09, 0.74, 9.83], [-4.75, 1.87, 10.12], [-2.07, 2.08, 10.19], [-3.99, 6.58, 10.17], [-11.87, -0.45, 10.72], [-5.81, 4.08, 10.72], [-3.15, 4.2, 10.87], [-12.73, -3.44, 11.2], [-10.27, -2.37, 11.56], [-11.86, -6.1, 11.67], [-14.24, -1.09, 11.9], [-0.89, 0.02, 12.24], [-3.19, 1.21, 12.61], [-5.87, 1.29, 12.63], [-3.96, 5.77, 12.65], [-11.87, -1.16, 13.23], [-2.04, 3.31, 13.26], [-4.73, 3.39, 13.28], [-10.96, -4.24, 13.69], [-13.44, -3.12, 13.96], [-11.84, -6.88, 14.17], [-9.51, -1.87, 14.37], [-14.95, -0.75, 14.66], [-4.7, 0.46, 15.05], [-2.04, 0.57, 15.0], [-3.93, 5.03, 15.1], [-11.87, -2.01, 15.72], [-5.9, 2.52, 15.8], [-3.24, 2.69, 15.67], [-12.82, -5.02, 16.09], [-10.3, -3.95, 16.65], [-11.94, -7.79, 16.63], [-14.32, -2.5, 16.81], [-8.68, -1.62, 17.03], [-11.05, -0.67, 17.74], [-13.73, -0.14, 17.61], [-4.09, 4.37, 17.61], [-12.1, -2.9, 18.28], [-2.41, 1.25, 17.77], [-4.75, 2.05, 18.37], [-11.27, -5.9, 18.4], [-1.8, 3.87, 18.82], [-0.24, 0.2, 19.1], [-14.42, 0.66, 6.97], [-8.76, 1.63, 7.67], [-11.07, 2.54, 7.4], [-9.7, -5.99, 7.9], [-7.83, -1.35, 7.7], [-12.01, 0.34, 8.08], [-6.2, -4.14, 8.46], [-8.75, -3.66, 8.11], [-7.0, 6.13, 8.96], [-5.54, -1.69, 9.0], [-7.91, 3.58, 9.11], [-1.68, -0.31, 9.28], [-11.05, -8.07, 9.83], [-12.66, 1.87, 10.12], [-9.98, 2.08, 10.19], [-7.94, -2.23, 10.17], [-3.96, -0.45, 10.72], [-9.76, -4.74, 10.72], [-7.11, -4.61, 10.87], [-4.82, -3.44, 11.2], [-6.32, 6.44, 11.56], [-7.9, 2.71, 11.67], [-6.33, -1.09, 11.9], [-8.8, 0.02, 12.24], [-11.11, 1.21, 12.61], [-13.79, 1.29, 12.63], [-7.92, -3.05, 12.65], [-3.96, -1.16, 13.23], [-9.96, 3.31, 13.26], [-8.68, -5.42, 13.28], [-7.01, 4.59, 13.62], [-5.51, -3.11, 14.1], [-7.93, 1.91, 14.18], [-5.56, 6.96, 14.4], [-7.03, -0.72, 14.66], [-12.65, 0.4, 15.11], [-10.0, 0.51, 15.13], [-7.97, -3.85, 15.19], [-3.87, -1.78, 15.99], [-9.84, -6.33, 15.83], [-11.12, 2.64, 15.82], [-8.78, 3.79, 16.13], [-6.31, 4.98, 16.23], [-7.95, 1.01, 16.62], [-6.25, -2.63, 16.75], [-5.0, 7.27, 17.15], [-3.66, -0.98, 18.62], [-5.76, -0.13, 17.4], [-7.89, -4.51, 17.79], [-7.04, 5.27, 18.59], [-10.06, 1.57, 18.14], [-12.74, 2.0, 18.64], [-7.15, 2.47, 18.62], [-9.32, 3.9, 18.83], [-7.76, -0.16, 19.06], [-12.8, -3.72, 31.57], [-11.32, -2.28, 28.95], [-12.8, -3.74, 26.24], [-11.18, -2.13, 23.48], [-12.09, -4.13, 21.05], [-11.89, -0.33, 31.57], [-10.41, 1.11, 28.95], [-11.88, -0.35, 26.24], [-10.58, 1.25, 23.64], [-11.91, -0.33, 20.47], [-5.19, 1.02, 31.57], [-3.71, 2.47, 28.95], [-5.19, 1.01, 26.24], [-3.73, 2.37, 23.52], [-5.32, 0.63, 20.7], [-4.28, 4.41, 31.57], [-2.8, 5.86, 28.95], [-4.27, 4.4, 26.24], [-2.72, 5.76, 23.34], [-4.63, 3.95, 20.6], [-15.24, -1.01, 31.57], [-13.76, 0.44, 28.95], [-15.23, -1.03, 26.24], [-13.66, 0.26, 23.65], [-14.66, -2.21, 19.86], [-10.37, -6.44, 31.57], [-8.89, -4.99, 28.95], [-10.36, -6.45, 26.24], [-9.09, -4.94, 23.52], [-10.57, -7.25, 20.99], [-8.54, 0.34, 31.57], [-7.06, 1.79, 28.95], [-8.54, 0.33, 26.24], [-7.0, 1.87, 23.57], [-8.92, 1.13, 21.09], [-7.62, 3.73, 31.57], [-6.15, 5.18, 28.95], [-7.62, 3.72, 26.24], [-6.01, 5.24, 23.64], [-7.77, 4.23, 21.17], [-2.75, -1.69, 31.57], [-1.28, -0.24, 28.95], [-2.75, -1.71, 26.24], [-1.14, -0.19, 23.54], [-5.99, 7.2, 20.73], [-1.84, 1.7, 31.57], [-12.24, -5.66, 28.95], [-1.84, 1.68, 26.24], [-12.27, -5.77, 23.7], [-1.99, 1.79, 20.8], [-10.97, 3.05, 31.57], [-9.5, 4.5, 28.95], [-10.97, 3.04, 26.24], [-9.64, 4.51, 23.58], [-7.45, -5.44, 20.75], [-6.1, -2.37, 31.57], [-4.63, -0.92, 28.95], [-6.1, -2.38, 26.24], [-4.47, -1.05, 23.46], [-6.1, -2.39, 19.76], [-9.45, -3.05, 31.57], [-7.98, -1.6, 28.95], [-9.45, -3.06, 26.24], [-7.85, -1.53, 23.11], [-9.43, -2.52, 20.0]], "largest_force_eV_per_A": 0.02}, "notes_on_the_results": {"warnings": ["The interface has rearranged, moving an atom of Ge in Ti₆Ge₅ by 1.3 Å and an atom of Lu in Lu by 1.6 Å. The work includes that, and another search could end elsewhere."]}, "run_times": ["structure search with the learned potential PET-MAD and D3 (175 atoms): 504 s on 16 vCPUs (AMD EPYC).", "r²SCAN+rVV10 relaxation of a slab in our DFT code, 5 runs (65 to 175 atoms): 292 to 4,202 s each on 16 vCPUs (AMD EPYC, Intel Xeon).", "r²SCAN+rVV10 single point of a slab in our DFT code, 3 runs (175 atoms): 498 to 588 s each on 60 vCPUs (AMD EPYC).", "r²SCAN+rVV10 relaxation of a slab in our DFT code, 3 runs (110 atoms): 129 to 349 s each on 16 vCPUs (AMD EPYC, Intel Xeon).", "r²SCAN+rVV10 single point of a slab in our DFT code, 3 runs (110 atoms): 102 to 179 s each on 16 vCPUs (AMD EPYC, Intel Xeon).", "r²SCAN+rVV10 single point of a slab in our DFT code (65 atoms): 134 s on 16 vCPUs (AMD EPYC).", "a step, with no result as it stopped with an error, 6 runs: 3 to 6 s each on 16 vCPUs (AMD EPYC, Intel Xeon)."]}